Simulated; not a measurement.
{"formula": "AcCoAsO6", "space_group": "C2", "property": "magnetic ground state among collinear orders", "method": {"name": "r²SCAN+U (U = 2.3 eV on Co)", "program": "dft", "known_error": "On oxides and halides with a U in our tests, it told rightly whether a magnet has a net moment or is an antiferromagnet in 158 of 184, missed measured ordered moments by 0.3 μB on average, and gave an order to 10 of 11 that really have none."}, "notes": ["The moments are spins alone, and a site's is that within a sphere whose radius is about 0.4 of its atom's shortest bond.", "The values with spin–orbit coupling rest on a further run, with no atom moved and the spins started along c. All the others leave it out.", "The crystal's structure is within 0.1 Å of space group P312.", "In our tests on oxides, the gap in r²SCAN with a U missed measured ones by 0.5 eV on average, and was about as often too wide as too narrow.", "With a U, an order of the d orbitals can distort a crystal far more than it really does."], "caution": "Some of these results are doubtful; see the notes after them.", "structure": {"cell": {"a": 4.945, "b": 8.491, "c": 5.396, "beta": 90.65}, "sites": [["Co", "2a", 0, 0, 0], ["Ac", "2b", 0, 0.3311, 0.5], ["As", "2a", 0, 0.6626, 0], ["O", "4c", 0.1131, 0.8264, 0.1939], ["O", "4c", 0.1875, 0.5238, 0.1948], ["O", "4c", 0.1977, 0.1363, 0.1945]], "relaxed_in": "r²SCAN+U (U = 2.3 eV on Co)", "starting_structure": "a calculated one from the Alexandria database"}, "values": {"magnetic_order": "antiferromagnetic", "kind_of_order_is_decided_in_this_method": true, "net_moment_μB_per_formula_unit": 0.0, "site_moments_μB": {"Co": [0.94, -0.94]}, "with_spin_orbit": {"sizes_of_spin_moments_μB": {"Co": 0.93}}, "without_it_on_the_same_k_points": {"sizes_of_spin_moments_μB": {"Co": 0.94}}, "list_of_orders": [{"order": "the ground state's order (spins opposed in all of the Co–Co pairs at 4.91 Å, none at 4.95 Å and all at 5.40 Å)", "energy_meV_per_magnetic_atom": -0.8}, {"order": "spins opposed in all of the Co–Co pairs at 4.91 Å, none at 4.95 Å and none at 5.40 Å", "energy_meV_per_magnetic_atom": -0.4}, {"order": "spins opposed in none of the Co–Co pairs at 4.91 Å, none at 4.95 Å and all at 5.40 Å", "energy_meV_per_magnetic_atom": -0.3}, {"order": "spins opposed in half of the Co–Co pairs at 4.91 Å, all at 4.95 Å and none at 5.40 Å", "energy_meV_per_magnetic_atom": -0.2}, {"order": "parallel spins", "energy_meV_per_magnetic_atom": 0}]}, "ground_state": {"method": "r²SCAN+U", "program": "dft", "energy_above_hull_meV_per_atom": 107}, "notes_on_the_results": {"notes": ["By their coarse meshes of k-points, the list's energies can be several meV off.", "The lowest orders that were compared lie within 1 meV per magnetic atom of each other, so in this method the crystal would order only below about 10 K, if at all, unless other pairs of spins couple more strongly.", "The crystal's relaxation began in space group P312 with 9 atoms in the primitive cell, and didn't keep that symmetry.", "Spins are opposed in all of the Co–Co pairs at 4.91 Å and in none at 4.95 Å.", "This is the lowest state found from 12 collinear starts. The list's distances and energies, per Co, are from rougher runs with fewer k-points, on the structure relaxed from parallel spins. With the full k-points, and relaxed only where that promised a gain, this state lies 0.8 meV per Co below parallel spins. Relaxing this order promised next to no gain, so its structure is the one to which the parallel start relaxed. The list leaves out further states, from −0.1 up.", "The electrons with a U may settle in several states, and this is the lowest that a search found in this cell. The orbitals with a U have less symmetry than the starting structure, and the atoms were free to follow. A run that starts from free atoms' orbitals, with high parallel spins, ends instead in a metal with moments of 2.5 μB. That lies 95 meV per atom above the lowest state that a search of the orbitals finds, with both on a starting guess that a learned potential had relaxed and DFT hadn't."]}}